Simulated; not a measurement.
{"formula": "Sc3InS", "space_group": "Pnma", "property": "magnetic ground state among collinear orders", "method": {"name": "r²SCAN", "program": "dft", "known_error": "On metals with no moment on V to Ni or in an f shell in our tests, it told rightly whether a magnet has a net moment or is an antiferromagnet in 4 of 7, gave moments to 7 of 18 that have no magnetic order, and made weak magnets' moments several times too large. Its competing phases and elements may have used one too. Put on one zero, their energies agreed within 0.13 meV per atom in nine of ten, but about one magnetic run in fifty ended in another state."}, "notes": ["The moments are spins alone, and a site's is that within a sphere whose radius is about 0.4 of its atom's shortest bond.", "A label such as Sc1 counts that element's sites, in the structure's order."], "caution": "Some of these results are doubtful; see the notes after them.", "values": {"magnetic_order": "antiferromagnetic", "kind_of_order_is_decided_in_this_method": false, "net_moment_μB_per_formula_unit": 0.0, "site_moments_μB": {"Sc1": [0.16, -0.16], "Sc2": [0.04, -0.04], "Sc3": [0.13, -0.13]}, "list_of_orders": [{"order": "the ground state's order (spins opposed in half of the Sc1–Sc1 pairs at 3.66 Å)", "energy_meV_per_magnetic_atom": -2.5}, {"order": "no moments", "energy_meV_per_magnetic_atom": 0}]}, "structure": {"cell": {"a": 8.398, "b": 3.658, "c": 13.86}, "sites": [["Sc", "4c", 0.034, 0.25, 0.1126], ["Sc", "4c", 0.1651, 0.25, 0.5054], ["Sc", "4c", 0.2938, 0.25, 0.7839], ["In", "4c", 0.4257, 0.25, 0.1705], ["S", "4c", 0.156, 0.25, 0.9437]], "relaxed_in": "r²SCAN", "starting_structure": "a calculated one from the Alexandria database"}, "ground_state": {"method": "r²SCAN", "program": "dft", "energy_above_hull_meV_per_atom": 7}, "notes_on_the_results": {"notes": ["By their coarse meshes of k-points, the list's energies can be several meV off.", "The magnetic order is undecided, since the lowest states are too close to rank with confidence. The values are for one of them. Spins are parallel out to 3.60 Å, and opposed in half of the Sc1–Sc1 pairs at 3.66 Å and in none of the Sc3–Sc3 pairs at 4.30 Å. The pairs that S bridges at over 140° are Sc–S–Sc at 5.05 Å (176°), all opposed. Only some starts reach its moments, and DFT often gives such a metal moments that the real one lacks, so this one's may not be real.", "This is the lowest state found from ten collinear starts. The list's distances and energies, per magnetic atom, are from rougher runs with fewer k-points, on the structure relaxed from parallel spins. With the two compared states relaxed and with the full k-points, this state lies 3.7 meV per magnetic atom below the state without moments. The atoms that count as magnetic here are 2/3 of the Sc."]}}